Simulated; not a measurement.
{"formula": "Bi3Se4", "space_group": "R-3m", "property": "optical response and colour of a metal", "method": {"name": "r²SCAN+rVV10", "program": "dft", "known_error": "In our tests on 21 metals, its reflectance near 633 nm missed the measured one by 4 percentage points in the median, but by 19 to 28 in copper, TiN and AuAl₂, and in an earlier test by 38 in VN."}, "notes": ["The spectrum is that of independent particles, without local fields or spin–orbit coupling. The free electrons' damping isn't calculated, but taken as 0.1 eV. The transitions between bands are smeared by 0.1 eV, and their lifetimes, which would smooth peaks and dips, are left out.", "A reflectance is a flat surface's at normal incidence, and the colour is that of its mirror reflection in daylight. They and ε are means over polarisations. The film is free-standing and has that mean ε, and the sunlight is AM1.5G. The sphere is far smaller than the wavelength, and a value for a range is a mean over photon energy.", "Local fields would change ε most for light polarised perpendicular to its layers.", "The lowest plasmon is taken as the first energy at which ε₁ rises through zero with an ε₂ under 2, or under 5 if that zero is sharp. The strongest peak of energy loss can lie far higher."], "structure": {"cell": {"a": 4.324, "c": 37.704}, "sites": [["Bi", "3a", 0, 0, 0], ["Bi", "6c", 0, 0, 0.4281], ["Se", "6c", 0, 0, 0.1313], ["Se", "6c", 0, 0, 0.2905]], "relaxed_in": "r²SCAN+rVV10", "starting_structure": "a calculated one from the Materials Project"}, "values": {"unscreened_plasma_energy_of_free_electrons_eV": 3.11, "least_unscreened_plasma_energy_over_polarisations_eV": 1.83, "polarisation_of_plasmon_and_onset": "across c", "lowest_plasmon_eV": 7.4, "interband_onset_eV": null, "reflectance_percent": {"450 nm": 59, "550 nm": 54, "633 nm": 46, "650 nm": 44}, "permittivity_at_633_nm": {"ε1": 23, "ε2": 12}, "interband_ε2": {"0.5 eV": 45, "0.75 eV": 18, "1 eV": 13, "1.25 eV": 11, "1.5 eV": 8.7, "2 eV": 14, "3 eV": 31, "5 eV": 3.3}, "colour_CIELAB": {"L*": 78, "a*": -3, "b*": -6, "C*": 7}, "sunlight_absorbed_by_an_opaque_piece_percent": 50, "daylight_through_a_10_nm_film_percent": 16, "width_of_hyperbolic_range_eV": 0.04, "absorption_of_a_small_sphere_in_water_um2_per_um3": {"400 to 700 nm": 6.3, "700 to 1350 nm": 6.2}, "mean_interband_ε2_from_800_to_2500_nm": 16}, "ground_state": {"method": "r²SCAN+rVV10", "program": "dft", "energy_above_hull_meV_per_atom": 76, "magnetic_order": "none"}, "notes_on_the_results": {"notes": ["The free electrons' plasma energy is 3.11 eV (3.6 across c and 1.8 along c). The plasmon is given for light polarised across c, where the crystal conducts best. That polarisation's ε₁ first rises through zero at 1.21 eV, but with an ε₂ of 9.7 that is too damped to count as a plasmon. The lowest zero that is sharp, or has little loss, is the plasmon at 7.40 eV. By axis, the lowest plasmons are: 7.40 eV (a zero at 1.21 eV is too damped) across c and 6.71 eV (a zero at 0.34 eV is too damped) along c.", "Up to 8 eV, the mean ε₂ of the transitions between bands has a local peak of 32 at 2.9 eV. For light polarised across c, the ε₂ of the transitions between bands is already over 1 at 0.3 eV, the lowest energy that is looked at, so no onset is given. A clear window, in which it stays under 1 just above the plasmon, is looked for only where the plasmon lies under 5 eV.", "At 633 nm, depending on the polarisation, it reflects 48% across c and 41% along c, a contrast of 7 points.", "Between 0.5 and 5 eV, a small sphere of it in water absorbs with its most prominent peak at 1.20 eV, where its cross-section for each volume is 9.0 μm² per μm³ and ε is −0.39 + 9.9i for the polarisation that absorbs most. By 5 eV that cross-section has risen further, to 164. The sphere's plasmon needs ε₁ near −3.5 and a small ε₂.", "From 0.34 eV to 1.21 eV, ε₁ is negative for one polarisation and positive for another, and that is the widest of several such stretches. But to count as hyperbolic it has to be larger in size than ε₂ in both, and no such range is 0.05 eV wide. Within that stretch it comes nearest at 0.70 eV, where ε is −30 + 29i across c and 12 + 12i along c."]}, "run_times": {"this_property": ["r²SCAN+rVV10 single point with independent-particle optics (7 atoms, 392 k-points, 56 empty bands): 21 min on 4 vCPUs (Intel Xeon)."]}}